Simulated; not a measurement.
{"formula": "Rh5PdIn6", "space_group": "Cmmm", "property": "optical response and colour of a metal", "method": {"name": "r²SCAN", "program": "dft", "known_error": "In our tests on 21 metals, its reflectance near 633 nm missed the measured one by 4 percentage points in the median, but by 19 to 28 in copper, TiN and AuAl₂, and in an earlier test by 38 in VN."}, "notes": ["The spectrum is that of independent particles, without local fields or spin–orbit coupling. The free electrons' damping isn't calculated, but taken as 0.1 eV. The transitions between bands are smeared by 0.1 eV, and their lifetimes, which would smooth peaks and dips, are left out.", "A reflectance is a flat surface's at normal incidence, and the colour is that of its mirror reflection in daylight. They and ε are means over polarisations. The film is free-standing and has that mean ε, and the sunlight is AM1.5G. The sphere is far smaller than the wavelength, and a value for a range is a mean over photon energy.", "The lowest plasmon is taken as the first energy at which ε₁ rises through zero with an ε₂ under 2, or under 5 if that zero is sharp. The strongest peak of energy loss can lie far higher. Over 8 eV ε₁ often grazes zero, so the plasmon can be many eV wide, and another zero could have counted. Its energy hasn't been tested against measurement."], "values": {"unscreened_plasma_energy_of_free_electrons_eV": 4.84, "least_unscreened_plasma_energy_over_polarisations_eV": 4.29, "polarisation_of_plasmon_and_onset": "along a", "lowest_plasmon_eV": 12.16, "interband_onset_eV": null, "reflectance_percent": {"450 nm": 38, "550 nm": 46, "633 nm": 49, "650 nm": 49}, "permittivity_at_633_nm": {"ε1": -0.94, "ε2": 14}, "interband_ε2": {"0.5 eV": 39, "0.75 eV": 22, "1 eV": 16, "1.25 eV": 14, "1.5 eV": 13, "2 eV": 13, "3 eV": 9.7, "5 eV": 10}, "plasmonic_quality_−ε1/ε2_at_633_nm": 0.07, "colour_CIELAB": {"L*": 74, "a*": 1, "b*": 8, "C*": 8}, "sunlight_absorbed_by_an_opaque_piece_percent": 44, "daylight_through_a_10_nm_film_percent": 36, "width_of_hyperbolic_range_eV": 0.0, "absorption_of_a_small_sphere_in_water_um2_per_um3": {"400 to 700 nm": 21, "700 to 1350 nm": 8.3}, "mean_interband_ε2_from_800_to_2500_nm": 19}, "structure": {"cell": {"a": 4.603, "b": 13.817, "c": 6.271}, "sites": [["Rh", "2a", 0, 0, 0], ["Rh", "4i", 0, 0.3349, 0], ["Rh", "4j", 0, 0.3346, 0.5], ["Pd", "2d", 0, 0, 0.5], ["In", "4l", 0, 0.5, 0.2483], ["In", "8n", 0, 0.1683, 0.2494]], "relaxed_in": "r²SCAN", "starting_structure": "a calculated one from the Alexandria database"}, "ground_state": {"method": "r²SCAN", "program": "dft", "energy_above_hull_meV_per_atom": 11, "magnetic_order": "none"}, "notes_on_the_results": {"notes": ["The free electrons' plasma energy is 4.84 eV (5.3 along a, 4.9 along b and 4.3 along c). The plasmon is given for light polarised along a, where the crystal conducts best. That polarisation's ε₁ first rises through zero at 2.51 eV, but with an ε₂ of 9.2 that is too damped to count as a plasmon. The lowest zero that is sharp, or has little loss, is the plasmon at 12.16 eV.", "Up to 8 eV, the mean ε₂ of the transitions between bands has local peaks of 10 at 5.0 eV and 11 at 6.6 eV. For light polarised along a, the ε₂ of the transitions between bands is already over 1 at 0.3 eV, the lowest energy that is looked at, so no onset is given. A clear window, in which it stays under 1 just above the plasmon, is looked for only where the plasmon lies under 5 eV.", "At 633 nm, by axis, ε is −1.6 + 13i along a, −2.2 + 13i along b and 0.97 + 16i along c.", "Between 0.5 and 5 eV, a small sphere of it in water absorbs with its most prominent peak at 3.76 eV, where its cross-section for each volume is 40 μm² per μm³ and ε is 1.2 + 6.4i for the polarisation that absorbs most. The sphere's plasmon needs ε₁ near −3.5 and a small ε₂.", "From 1.37 eV to 2.04 eV, ε₁ is negative for one polarisation and positive for another, and that is the widest of several such stretches. But to count as hyperbolic it has to be larger in size than ε₂ in both, and no such range is 0.05 eV wide. Within that stretch it comes nearest at 1.70 eV, where ε is −2.9 + 13i along a, −3.2 + 13i along b and 2.0 + 16i along c."]}, "run_times": {"this_property": ["r²SCAN single point with independent-particle optics (12 atoms, 320 k-points, 80-point k-mesh for the optics, 184 bands, k·p interpolation between the k-points): 2.0 min on 4 vCPUs (AMD EPYC)."]}}